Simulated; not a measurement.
{"formula": "Ca2CuScO3Se", "space_group": "P4/nmm", "property": "electric field gradients and quadrupole couplings", "method": {"name": "r²SCAN", "program": "dft", "known_error": "In our tests on 74 crystals, 83 quadrupole couplings of various elements lay typically 10% from the measured ones, and within 25% four times in five, though small ones can be far off."}, "notes": ["The gradients are for atoms at rest. Vzz is the tensor's principal value of largest size. A coupling is the size of eQVzz/h, for the isotope's tabulated quadrupole moment Q (Stone, IAEA, INDC(NDS)-0833, 2021). A site's number counts its element's sites in the structure's order.", "The remaining notes are on the crystal's structure and ground state.", "r²SCAN puts Cu's and Ag's filled d levels too high, so such a compound's gap is typically 0.8 to 1.5 eV too narrow, and can close."], "values": {"sites": {"Ca1": {"Vzz_1e21_V_per_m2": 1.09, "asymmetry": 0.0, "isotope": "43Ca", "quadrupole_coupling_size_MHz": 1.07, "highest_NQR_line_MHz": 0.23}, "Ca2": {"Vzz_1e21_V_per_m2": -4.93, "asymmetry": 0.0, "isotope": "43Ca", "quadrupole_coupling_size_MHz": 4.86, "highest_NQR_line_MHz": 1.04}, "Cu": {"Vzz_1e21_V_per_m2": -0.32, "asymmetry": 0.0, "Vzz_axis": "along c", "isotope": "63Cu", "quadrupole_coupling_size_MHz": 1.71, "highest_NQR_line_MHz": 0.857}, "Sc": {"Vzz_1e21_V_per_m2": 6.44, "asymmetry": 0.0, "isotope": "45Sc", "quadrupole_coupling_size_MHz": 34.3, "highest_NQR_line_MHz": 7.34}, "O1": {"Vzz_1e21_V_per_m2": -3.65, "asymmetry": 0.0, "isotope": "17O", "quadrupole_coupling_size_MHz": 2.26, "highest_NQR_line_MHz": 0.678}, "O2": {"Vzz_1e21_V_per_m2": -2.64, "asymmetry": 0.55, "isotope": "17O", "quadrupole_coupling_size_MHz": 1.63, "highest_NQR_line_MHz": 0.464}, "Se": {"Vzz_1e21_V_per_m2": 1.74, "asymmetry": 0.0}}}, "structure": {"origin_choice": 2, "cell": {"a": 3.996, "c": 15.088}, "sites": [["Ca", "2c", 0.25, 0.25, 0.1944], ["Ca", "2c", 0.25, 0.25, 0.4166], ["Cu", "2a", 0.75, 0.25, 0], ["Sc", "2c", 0.25, 0.25, 0.6918], ["O", "2c", 0.25, 0.25, 0.5609], ["O", "4f", 0.75, 0.25, 0.2868], ["Se", "2c", 0.25, 0.25, 0.9002]], "relaxed_in": "r²SCAN", "starting_structure": "a calculated one from the Open Quantum Materials Database"}, "ground_state": {"method": "r²SCAN", "program": "dft", "energy_above_hull_meV_per_atom": 87, "magnetic_order": "none"}, "notes_on_the_results": {"notes": ["By Löwdin's projections, Cu's d orbitals hold 9.85 electrons, and dxy + dx²−y² − (dxz + dyz)/2 − dz² is 0.00, with z along the axis of Vzz. These counts move charge from anions to cations, so they compare only between sites with like neighbours, and to about 0.03 electron. A positive imbalance makes Vzz more positive, but uneven p orbitals, which aren't counted, often outweigh it."]}, "run_times": {"this_property": ["r²SCAN single point with electric field gradients (16 atoms, 196 k-points): 21 s on 4 vCPUs (AMD EPYC).", "r²SCAN single point (16 atoms, 196 k-points): 25 s on 4 vCPUs (AMD EPYC).", "Together these used 3.1 vCPU-minutes."]}}